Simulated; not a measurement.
{"formula": "MnNb2O6", "space_group": "Pbcn", "property": "relaxed structure and ground state", "method": {"name": "PBE0", "program": "dft", "in_general": "The crystal is relaxed with density functional theory in a plane-wave PAW code, using PBE0, a hybrid functional with a quarter of exact exchange, with spin. DFT starts from a learned potential's guess (PET-MAD or PET-OMat) where that lies near the starting structure, and from the starting structure too where the guess goes far. A few collinear magnetic orders are tried wherever a moment survives, and the relaxation keeps the starting symmetry unless such an order lowers it. All this is at 0 K, for perfectly ordered crystals, without zero-point energy, spin–orbit coupling, a Hubbard U or long-range dispersion forces. Here r²SCAN relaxes each crystal first and searches its magnetic orders. PBE0 then relaxes it again on a coarser k-mesh, and its energy is corrected to the usual mesh by the change that r²SCAN shows between the two. In HSE06, where we tested it, that leaves an error of about 2 meV per atom in an insulator, and up to 20 in a metal. Where both functionals give a crystal no moments and a gap of over 0.15 eV, and r²SCAN shows that the coarser mesh displaces its structure, that is corrected in the same way."}, "values": {"volume_Å3_per_atom": 11.76, "density_g_per_cm3": 5.28, "formation_energy_eV_per_atom": -2.662, "band_gap_eV": 4.61, "least_direct_gap_eV": 4.65, "magnetic_order": "antiferromagnetic", "net_spin_moment_μB_per_formula_unit": 0.0, "largest_atomic_spin_moment_μB": 4.24}, "structure": {"cell": {"a": 14.447, "b": 5.784, "c": 5.066}, "sites": [["Mn", "4c", 0, 0.1774, 0.25], ["Nb", "8d", 0.1624, 0.3192, 0.7595], ["O", "8d", 0.0822, 0.1196, 0.9025], ["O", "8d", 0.0998, 0.4008, 0.4411], ["O", "8d", 0.2444, 0.371, 0.0879]], "relaxed_in": "PBE0", "starting_structure": "a measured one from the Crystallography Open Database", "before_relaxation": {"space_group": "Pbcn", "cell": {"a": 14.424, "b": 5.761, "c": 5.084}, "sites": [["Mn", "4c", 0, 0.1903, 0.25], ["Nb", "8d", 0.1616, 0.3206, 0.7478], ["O", "8d", 0.0846, 0.1178, 0.9014], ["O", "8d", 0.0973, 0.3976, 0.4363], ["O", "8d", 0.2445, 0.3752, 0.0819]]}}, "measured": ["Measured at an unlisted temperature: a = 14.424 Å, b = 5.761 Å and c = 5.084 Å (Weitzel, Zeitschrift für Kristallographie 144, 238, 1976; COD 8103682). The relaxed volume is 0.2% larger. In the measured cell, the relaxed fractional coordinates put every atom within 0.08 Å of its measured place."], "notes_on_the_results": {"notes": ["Relaxed MnNb₂O₆: space group Pbcn, 36 atoms in the primitive cell, 11.76 Å³ per atom, 5.28 g/cm³", "Neighbours: Mn has 6 O (2 at 2.15, 2 at 2.16 and 2 at 2.23 Å) [MnO₆ octahedron, angles 79 to 107°]. Nb has 6 O at 1.79 to 2.32 Å [NbO₆ octahedron, uneven bonds, angles 75 to 105°]. O1 has 1 Nb at 1.79 Å and 2 Mn at 2.15 and 2.23 Å. O2 has 2 Nb at 1.91 and 2.07 Å and 1 Mn at 2.16 Å. O3 has 3 Nb (1 at 1.94, 1 at 2.06 and 1 at 2.32 Å, the nearest two 133° apart). The shortest Mn–Mn distance is 3.26 Å, Nb–Nb 3.29 Å and Mn–Nb 3.51 Å.", "Formation energy: −2.662 eV per atom, from antiferromagnetic δ-Mn (space group Im-3m, not its usual form), bcc Nb (space group Im-3m) and O₂ molecules.", "Magnetism: antiferromagnetic, with no net moment. Spins are opposed in all of the Mn–Mn pairs at 3.26 Å and in all at 4.51 Å. The spins form alternating (101) layers, 2.4 Å apart. The moments within atomic spheres, whose radii are about 0.4 of each atom's shortest bond and so grow with it, are Mn ±4.24 μB. r²SCAN searched the magnetic orders from 11 collinear starts, and its best with opposed spins was then relaxed in PBE0, as were parallel spins. In PBE0 it lies 3.6 meV per Mn below them. In r²SCAN itself, the best order with opposed spins lies 3.1 meV per Mn below parallel spins.", "r²SCAN had relaxed the crystal to 11.69 Å³ per atom.", "Band gap (PBE0): 4.61 eV, indirect, from the zone-boundary point k = (0.5, 0, 0.5) to the zone-boundary point k = (0.5, 0, 0). The least direct gap is 4.65 eV, at a point near k = (0, 0, 0.36). On this structure r²SCAN's gap is 2.42 eV, and its least direct gap is 2.45 eV. Here k is in the reciprocal axes of the conventional cell."]}, "run_times": {"this_calculation": ["The learned potential PET-OMat, first guess at the structure, which DFT may not use (36 atoms): 9 s on 4 vCPUs (AMD EPYC).", "r²SCAN single point, 8 runs (36 atoms, spin-polarised): from 18 s (16 k-points, light settings) to 49 s (18 k-points) on 4 vCPUs, summing to 4.5 min.", "r²SCAN single point, 13 runs (spin-polarised): from 6 s (36 atoms, 18 k-points, light settings) to 3.3 min (36 atoms, 100 k-points) on 16 vCPUs, summing to 9.3 min.", "r²SCAN relaxation (36 atoms, 24 k-points, spin-polarised, 7 steps): 69 s on 16 vCPUs (Intel Xeon).", "PBE0 single point, 2 runs (36 atoms, 18 k-points, spin-polarised): 65 s to 1.8 min each on 16 vCPUs (AMD EPYC).", "PBEsol+U single point, 2 runs (36 atoms, 9 k-points, spin-polarised): 31 to 44 s each on 4 vCPUs (Intel Xeon).", "PBE0 single point, 2 runs (36 atoms, 18 k-points, spin-polarised): 6.0 to 19 min each on 16 vCPUs.", "PBE0 relaxation, 2 runs (36 atoms, 18 k-points, spin-polarised, 6 steps): 3.4 to 4.2 min each on 16 vCPUs (AMD EPYC).", "r²SCAN single point with band energies, 2 runs (36 atoms, 100 k-points, spin-polarised): 48 s (bands at 48 k-points) and 52 s (bands at 16 k-points) on 16 vCPUs (AMD EPYC).", "PBE0 single point with band energies (36 atoms, 18 k-points, bands at 6 k-points, spin-polarised): 3.1 min on 16 vCPUs (Intel Xeon).", "Together these used 14 vCPU-hours."]}}